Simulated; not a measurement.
{"formula": "Zr4TiCu", "space_group": "P4/mmm", "property": "orbital make-up of the electronic states", "method": {"name": "r²SCAN, with Löwdin's projections of the states", "program": "our DFT code", "known_error": "In our tests on 61 crystals, our DFT code and VASP agreed within 0.05 eV on a centre and 1 point on a share nine times in ten, but another choice of orbitals often changes a share by 10 to 60% of itself, and typically moves a centre by 0.1 eV, or by 0.3 for an early metal's d and 0.7 for a metal's p."}, "notes": ["Our DFT code projects the states on free atoms' orbitals, made orthogonal by Löwdin's method, and our own script averages over energy, so counts and shares are approximate.", "A shell's centre is the mean energy of the middle 80% of its filled states, over all its element's atoms, and its marks are the means around their 10% and 90% points. Its count includes its share of the bonds, so a formally empty shell has one too.", "Energies are from the Fermi level, and states are counted down to −12 eV, or −17 for Zr 4d and Ti 3d. A shell may have gaps between its marks, so its centre is a mean and needn't be a level. Weight in a distant band can pull a mark far out, and the centre too.", "Densities of states are of both spins, and are converged to about 5%, except beside narrow peaks and in dips. Those at the Fermi level are averaged over about 0.1 eV, so beside a steep edge they take in its tail.", "The rest of the states lies in shells that aren't named, such as most elements' outer s, or in no orbital, as between the atoms. Most metals' empty p shells aren't projected on, so their neighbours' counts and shares take in part of that weight.", "The remaining notes are on the crystal's structure and ground state.", "r²SCAN can give a metal moments that are too large, or that the real one lacks, and can choose the wrong order."], "structure": {"cell": {"a": 3.229, "c": 11.795}, "sites": [["Zr", "2g", 0, 0, 0.355], ["Zr", "2h", 0.5, 0.5, 0.1701], ["Ti", "1a", 0, 0, 0], ["Cu", "1d", 0.5, 0.5, 0.5]], "relaxed_in": "r²SCAN", "starting_structure": "a calculated one from the Alexandria database"}, "values": {"filled_shells": {"Zr 4d": {"electrons_per_atom": 3.2, "centre_eV": -1.46, "lower_mark_eV": -3.3, "upper_mark_eV": -0.3}, "Ti 3d": {"electrons_per_atom": 2.8, "centre_eV": -1.12, "lower_mark_eV": -2.3, "upper_mark_eV": -0.2}, "Cu 3d": {"electrons_per_atom": 9.7, "centre_eV": -3.44, "lower_mark_eV": -3.9, "upper_mark_eV": -2.5}}, "states_at_the_fermi_level_per_eV_per_atom": 0.96, "mean_states_per_eV_per_atom_in_ranges_from_the_fermi_level": {"−1.5 to 0 eV": 1.18, "−0.3 to 0 eV": 1.08, "0 to 0.3 eV": 1.01, "0 to 1.5 eV": 1.1}, "shares_at_the_fermi_level_percent": {"Zr 4d": 57, "Ti 3d": 22, "Cu 3d": 2, "the rest": 19}, "states_at_the_fermi_level_per_eV_per_atom_of_its_element": {"Zr 4d": 0.82, "Ti 3d": 1.29, "Cu 3d": 0.096}}, "ground_state": {"method": "r²SCAN", "program": "our DFT code", "energy_above_hull_meV_per_atom": 54, "magnetic_order": "antiferromagnetic"}, "notes_on_the_results": {"notes": ["Within 1.5 eV of the Fermi level the density of states, per eV and atom and averaged over about 0.1 eV, is highest (1.35) at −0.65 eV. Within 1.5 eV of the Fermi level it is lowest (0.94) at +0.05 eV."]}, "run_times": {"this_property": ["Our DFT code, r²SCAN single point with density of states, 2 runs (12 atoms, 192 k-points, 1,350-point k-mesh for the density of states, spin-polarised): 44 s each on 16 vCPUs (AMD EPYC)."]}}